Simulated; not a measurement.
{"formula": "BaAu4In2Ga", "space_group": "R-3m", "property": "relaxed structure and formation energy", "method": {"name": "r²SCAN", "program": "dft", "known_error": "On alloys and other crystals with few anions or none in our tests, it missed measured formation enthalpies by 0.05 eV per atom and volumes by 1.5% on average. Its competing phases and elements may have used any of our builds. Put on one zero, their energies agreed within 0.13 meV per atom in nine of ten, but about one magnetic run in fifty ended in another state."}, "notes": ["A learned potential took the relaxation's first steps, and DFT finished it. No distortion of lower symmetry was looked for, except any that an order of spins or orbitals brings, so the crystal may be unstable against one.", "The values with spin–orbit coupling rest on a further run, with no atom moved. All the others leave it out.", "The hull is built from a list of measured and predicted phases of these elements, in the same method. Most of those were relaxed by a learned potential and then loosely by DFT, which in a few left the potential's cell as it was.", "In our tests the cohesive energies of 22 transition metals missed by 0.4 eV per atom on average, and a compound carries its elements' errors in proportion.", "The states at the Fermi level are averaged over about 0.1 eV.", "A label such as Au1 counts that element's sites, in the structure's order.", "The formation energy is relative to bcc Ba, fcc Au, tetragonal In and α-Ga.", "Our list of phases has no other structure of this formula, so none was compared."], "values": {"formation_energy_eV_per_atom": -0.407, "energy_above_hull_meV_per_atom": 125, "cohesive_energy_eV_per_atom": 3.33, "band_gap_eV": 0.0, "states_at_fermi_level_per_eV_per_atom": 0.32, "unenhanced_sommerfeld_coefficient_mJ_per_K2_per_mol_of_atoms": 0.76, "density_g_per_cm3": 10.92, "volume_Å3_per_atom": 23.27, "magnetic_order": "none", "formation_energy_with_spin_orbit_eV_per_atom": -0.406, "band_gap_with_spin_orbit_eV": 0.0, "states_at_fermi_level_with_spin_orbit_per_eV_per_atom": 0.33, "dimensions_of_bonding": 3, "is_polar": false, "nearest_neighbours_Å": {"Au–In": 2.73, "Au–Ga": 2.76, "Ba–Au": 3.47}, "neighbours": {"Ba": "6 Au at 3.47 Å and 6 In at 3.80 Å", "Au1": "3 Ga at 2.76 Å, 4 In (1 at 2.95 and 3 at 3.14 Å) and 6 Au (3 at 2.99 and 3 at 3.42 Å)", "Au2": "3 In at 2.73 Å, 1 Ga at 2.78 Å, 3 Au at 3.42 Å and 3 Ba at 3.47 Å", "In": "7 Au (3 at 2.73, 1 at 2.95 and 3 at 3.14 Å), 3 Ga at 3.53 Å and 3 Ba at 3.80 Å", "Ga": "8 Au (6 at 2.76 and 2 at 2.78 Å) [cube]"}, "lowest_mixture_of_other_formulas": [{"formula": "BaAu3In3", "space_group": "Pmmn", "share_of_atoms": 0.438, "formation_energy_eV_per_atom": -0.584, "structure_is_by_analogy": true}, {"formula": "BaAu5Ga2", "space_group": "Pnma", "share_of_atoms": 0.375, "formation_energy_eV_per_atom": -0.511, "structure_is_by_analogy": true}, {"formula": "AuIn2", "space_group": "Fm-3m", "share_of_atoms": 0.094, "formation_energy_eV_per_atom": -0.312, "structure_is_from": "the Materials Project"}, {"formula": "BaAu3Ga2", "space_group": "Cmcm", "share_of_atoms": 0.094, "formation_energy_eV_per_atom": -0.591, "structure_is_from": "Alexandria"}], "energy_above_that_mixture_meV_per_atom": 125}, "structure": {"cell": {"a": 4.65, "c": 29.829}, "sites": [["Ba", "3a", 0, 0, 0], ["Au", "6c", 0, 0, 0.1445], ["Au", "6c", 0, 0, 0.4068], ["In", "6c", 0, 0, 0.2434], ["Ga", "3b", 0, 0, 0.5]], "relaxed_in": "r²SCAN", "before_relaxation": {"source": "a calculated one from the Alexandria database", "space_group": "R-3m", "cell": {"a": 4.697, "c": 30.039}, "sites": [["Ba", "3a", 0, 0, 0], ["Au", "6c", 0, 0, 0.143], ["Au", "6c", 0, 0, 0.4051], ["In", "6c", 0, 0, 0.2431], ["Ga", "3b", 0, 0, 0.5]]}}, "notes_on_the_results": {"notes": ["No lower state came from starting with parallel spins."]}, "run_times": {"relaxation_and_ground_state": ["The learned potential PET-MAD, first guess at the structure, which DFT may not use (8 atoms): 10 s on 4 vCPUs (Intel Xeon).", "r²SCAN single point, 5 runs (8 atoms): from 11 s (50 k-points, spin-polarised) to 25 s (578 k-points) on 4 vCPUs (Intel Xeon), summing to 83 s.", "r²SCAN relaxation (8 atoms, 256 k-points, 6 steps): 12 s on 16 vCPUs (Intel Xeon).", "r²SCAN single point with band energies (8 atoms, 338 k-points, bands at 154 k-points): 9 s on 16 vCPUs (AMD EPYC).", "r²SCAN single point with density of states (8 atoms, 100 k-points, 800-point k-mesh for the density of states): 23 s on 4 vCPUs (Intel Xeon).", "r²SCAN+SOC single point with density of states (8 atoms, 100 k-points, 800-point k-mesh for the density of states): 24 s on 16 vCPUs (Intel Xeon).", "Together these used 20 vCPU-minutes."]}}